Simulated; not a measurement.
{"formula": "HoCd3", "space_group": "Cmcm", "property": "plasma frequency and Fermi velocity", "method": {"name": "r²SCAN", "program": "Our DFT code and BoltzTraP2 26.3.1", "known_error": "In our tests on 28 metals, its plasma frequencies missed the measured ones by 13% in the median and were mostly too high, most of all in the magnets Fe and FeSn, at 1.7 and 2.6 times the measured."}, "notes": ["BoltzTraP2 interpolated the bands from 1255 irreducible k-points. The sums over the Fermi surface are at 300 K, without spin–orbit coupling. The plasma frequency is Drude's, unscreened. All electrons are taken to have one mean free path λ, which isn't calculated. Correlations that make electrons heavier are left out.", "The remaining notes are on the crystal's structure and ground state.", "Ho is calculated as trivalent, with its 4f electrons held in the core, so their moment and levels are left out. Its PAW file is pslibrary's, regenerated with an added f projector that was set by agreement with VASP."], "structure": {"cell": {"a": 7.05, "b": 10.81, "c": 4.817}, "sites": [["Ho", "4c", 0, 0.1359, 0.25], ["Cd", "4c", 0, 0.6752, 0.25], ["Cd", "8g", 0.2155, 0.4059, 0.25]], "relaxed_in": "r²SCAN", "starting_structure": "a calculated one from the Materials Project"}, "values": {"plasma_frequency_eV": 4.75, "rms_fermi_velocity_1e5_m_per_s": 6.82, "resistivity_times_mean_free_path_1e-16_ohm_m2": 15.8, "lowest_plasma_frequency_eV": 4.0, "highest_plasma_frequency_eV": 5.46, "resistivity_times_mean_free_path_along_best_axis_1e-16_ohm_m2": 11.7, "resistivity_times_mean_free_path_along_worst_axis_1e-16_ohm_m2": 20.8}, "ground_state": {"method": "r²SCAN", "program": "our DFT code", "energy_above_hull_meV_per_atom": 0, "magnetic_order_without_4f_moments": "none"}, "notes_on_the_results": {"notes": ["The plasma frequency is 5.46 eV along c, 4.69 along b and 4.00 along a, with a root mean square of 4.75. On their own k-mesh, these sums have 0.43 states per eV and atom at the Fermi level.", "The resistivity times λ is 11.7 × 10⁻¹⁶ Ω m² along c, 17.8 along b and 20.8 along a, with a harmonic mean of 15.8."]}, "run_times": {"this_property": ["Our DFT code, r²SCAN single point with band energies (8 atoms, 252 k-points, bands at 80 k-points): 28 s on 4 vCPUs (AMD EPYC).", "Our DFT code, r²SCAN single point with band energies, 6 runs (8 atoms, 252 k-points): from 11 s (bands at 195 k-points) to 33 s (bands at 1,255 k-points) on 16 vCPUs (AMD EPYC), summing to 1.7 min.", "BoltzTraP2, band interpolation and Boltzmann transport, 4 runs (8 atoms): from 7 s (5 bands, 80 irreducible k-points) to 11 s (6 bands, 1,255 irreducible k-points) on 4 vCPUs (AMD EPYC), summing to 34 s.", "Together these used 32 vCPU-minutes."]}}